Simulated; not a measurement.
{"material": "amorphous Sc₀.₆La₀.₄O₁.₅ on Si", "family": "amorphous insulators on silicon, germanium and other cubic channels", "design": {"channel": "Si", "host": "Sc", "guest": "La", "share": 0.4, "nitrogen": 0}, "what": "one cell of amorphous Sc₀.₆La₀.₄O₁.₅", "formula": "La16Sc24O60", "method": "Quenched from the melt with the learned potential PET-MAD, which also gave the vibrations, and relaxed with its cell in r²SCAN (our DFT code). The gap with vibrations is from one snapshot, so its difference from the gap at rest is noisy. A gap is at Γ. It passes over one filled level for every 20 anions, and up to as many empty ones that are spread over fewer than ten atoms. The optical permittivity is from r²SCAN in VASP.", "check_against_measurements": {"summary": "This method failed its check, against internal photoemission from one group on 12 channels and photoemission from seven groups on silicon. Between channels, a change in the insulator's conduction edge over the channel's valence edge was 0.68 eV off (root mean square), where 0.5 was allowed and predicting no change gives 0.70. A change of insulator was 0.69 eV off for electrons, against 0.64, and 0.87 for holes, against 0.92. Without silica, both were about twice as far off as predicting no change. Against internal photoemission, the conduction edges of insulators other than silica lay 0.5 eV too low on silicon, on average, and 0.5 eV too high on germanium. Barriers for holes were 0.7 eV too high on average, and Al₂O₃'s and HfO₂'s on silicon 0.9 to 2.3 eV too high. Nine of the alloy channels weren't compared, SiGe among them. The channel's gap, which the barrier for electrons subtracts, is unchecked, as are the density, the permittivity and the bonds.", "properties": {}}, "caveats": ["By our own rule, a cell is partly crystallised if its cations' strongest Bragg peak is over half a perfect crystal's. Glassy ones have 0.15 to 0.4 of it, and some lie between.", "The hybrid's gaps of these glasses can miss those of real films by about 2 eV either way. Silica's is 9.9 eV against a measured 8.9 (Afanas'ev and Stesmans, 2000)."], "quench_ps": 13.8, "partly_crystallised": false, "density_g_cm3": 4.802, "optical_permittivity_zz": 4.124, "gap_ev": {"r2scan": 4.236, "hse06": 5.261, "dielectric_dependent_pbe0": 5.942, "dielectric_dependent_pbe0_with_vibrations": 5.715}, "cations": {"La": {"anions_around": 7.188, "median_bond_angstrom": 2.502}, "Sc": {"anions_around": 5.542, "median_bond_angstrom": 2.087}}, "largest_force_left_ev_angstrom": 0.037, "structure_from_learned_potential": {"lattice_angstrom": [[11.381, 0.0, 0.0], [0.0, 11.381, 0.0], [0.0, 0.0, 11.381]], "sites_fractional": [["La", 0.3073, 0.6848, 0.7733], ["La", 0.9533, 0.7727, 0.8752], ["La", 0.9607, 0.3014, 0.0719], ["Sc", 0.0233, 0.9945, 0.1151], ["Sc", 0.8139, 0.7809, 0.597], ["O", 0.7535, 0.7441, 0.7682], ["O", 0.9061, 0.5533, 0.6521], ["La", 0.7296, 0.1107, 0.2056], ["O", 0.8977, 0.3337, 0.8228], ["O", 0.007, 0.4838, 0.41], ["O", 0.0383, 0.1476, 0.2008], ["O", 0.2606, 0.5843, 0.1584], ["O", 0.6429, 0.562, 0.1731], ["La", 0.4777, 0.1848, 0.7437], ["O", 0.1577, 0.6892, 0.3768], ["O", 0.875, 0.9278, 0.7336], ["O", 0.0735, 0.159, 0.9287], ["O", 0.4236, 0.3692, 0.4445], ["Sc", 0.7311, 0.0058, 0.7926], ["O", 0.7592, 0.2434, 0.0385], ["Sc", 0.7185, 0.3132, 0.8918], ["O", 0.4872, 0.8528, 0.4508], ["La", 0.9757, 0.6171, 0.2448], ["O", 0.0881, 0.4405, 0.9724], ["Sc", 0.0107, 0.4882, 0.8205], ["O", 0.5161, 0.6248, 0.7504], ["Sc", 0.8166, 0.2848, 0.665], ["Sc", 0.4911, 0.2251, 0.3778], ["O", 0.426, 0.3886, 0.7067], ["O", 0.4612, 0.1202, 0.5468], ["O", 0.3218, 0.2779, 0.0738], ["O", 0.2617, 0.8935, 0.3584], ["O", 0.9549, 0.1711, 0.6398], ["Sc", 0.735, 0.8477, 0.0739], ["O", 0.2206, 0.0197, 0.1144], ["Sc", 0.7081, 0.4049, 0.2408], ["Sc", 0.587, 0.9757, 0.523], ["Sc", 0.4849, 0.9469, 0.9883], ["O", 0.5383, 0.2994, 0.9112], ["O", 0.7043, 0.1757, 0.7628], ["Sc", 0.7518, 0.5641, 0.7493], ["O", 0.7052, 0.6337, 0.5688], ["O", 0.6794, 0.4082, 0.6909], ["O", 0.8397, 0.3346, 0.5062], ["O", 0.3754, 0.5254, 0.9515], ["La", 0.5297, 0.5027, 0.552], ["La", 0.6507, 0.713, 0.3641], ["Sc", 0.3321, 0.7522, 0.4485], ["O", 0.0985, 0.8677, 0.9863], ["O", 0.8588, 0.4783, 0.143], ["Sc", 0.4846, 0.2233, 0.0599], ["O", 0.8517, 0.9854, 0.0817], ["O", 0.4345, 0.6286, 0.3632], ["La", 0.0865, 0.6229, 0.5683], ["O", 0.5372, 0.0648, 0.1159], ["O", 0.7322, 0.881, 0.4894], ["O", 0.1142, 0.3926, 0.7112], ["O", 0.2632, 0.7752, 0.6052], ["O", 0.0334, 0.8595, 0.2337], ["Sc", 0.2198, 0.1833, 0.1887], ["Sc", 0.5027, 0.4667, 0.8465], ["Sc", 0.2643, 0.3655, 0.6257], ["O", 0.4053, 0.8352, 0.1129], ["O", 0.5996, 0.9453, 0.7004], ["O", 0.4142, 0.8335, 0.8635], ["O", 0.6775, 0.4775, 0.3956], ["La", 0.9951, 0.2653, 0.4029], ["Sc", 0.7609, 0.5839, 0.0317], ["Sc", 0.9907, 0.9958, 0.6182], ["Sc", 0.2374, 0.4389, 0.0549], ["O", 0.8529, 0.6654, 0.3835], ["O", 0.1308, 0.0155, 0.7089], ["O", 0.5696, 0.2864, 0.2192], ["O", 0.8771, 0.5823, 0.8876], ["O", 0.2621, 0.2009, 0.7132], ["O", 0.1523, 0.3597, 0.2073], ["O", 0.6524, 0.9328, 0.9308], ["O", 0.8624, 0.7263, 0.0758], ["O", 0.6422, 0.8554, 0.2172], ["La", 0.446, 0.9632, 0.2725], ["La", 0.2545, 0.0889, 0.5255], ["La", 0.4728, 0.635, 0.1102], ["Sc", 0.0732, 0.2226, 0.7625], ["O", 0.065, 0.0341, 0.4563], ["O", 0.8325, 0.273, 0.2668], ["O", 0.6709, 0.4874, 0.9099], ["O", 0.4162, 0.0889, 0.9165], ["O", 0.6009, 0.0791, 0.3691], ["O", 0.3449, 0.1499, 0.3141], ["La", 0.2112, 0.7946, 0.1496], ["La", 0.2647, 0.4736, 0.3533], ["O", 0.1914, 0.2829, 0.4834], ["La", 0.2186, 0.0233, 0.8948], ["Sc", 0.587, 0.7789, 0.8184], ["Sc", 0.0848, 0.8675, 0.3987], ["Sc", 0.8307, 0.5104, 0.4865], ["O", 0.0994, 0.6505, 0.79], ["O", 0.99, 0.8173, 0.5499], ["O", 0.2773, 0.5351, 0.56], ["O", 0.6244, 0.7163, 0.9878]]}, "structure_after_r2scan": {"lattice_angstrom": [[11.242, -0.065, 0.111], [-0.065, 11.459, 0.285], [0.111, 0.285, 11.448]], "sites_fractional": [["La", 0.308, 0.6865, 0.7868], ["La", 0.9588, 0.7687, 0.8714], ["La", 0.9535, 0.3034, 0.0784], ["Sc", 0.0286, 0.0082, 0.0857], ["Sc", 0.7941, 0.8069, 0.6097], ["O", 0.7598, 0.7348, 0.7781], ["O", 0.8998, 0.5061, 0.6574], ["La", 0.7328, 0.099, 0.2085], ["O", 0.9005, 0.3234, 0.8409], ["O", 0.0125, 0.4835, 0.4077], ["O", 0.0409, 0.1447, 0.1871], ["O", 0.242, 0.5859, 0.1603], ["O", 0.6381, 0.5488, 0.1699], ["La", 0.4815, 0.2093, 0.7324], ["O", 0.149, 0.7049, 0.3761], ["O", 0.878, 0.9298, 0.7422], ["O", 0.069, 0.1317, 0.9315], ["O", 0.4263, 0.3523, 0.481], ["Sc", 0.7349, 0.0134, 0.7908], ["O", 0.7233, 0.2542, 0.0522], ["Sc", 0.7125, 0.3138, 0.8924], ["O", 0.4846, 0.8489, 0.4456], ["La", 0.9883, 0.6115, 0.2365], ["O", 0.0942, 0.4265, 0.9692], ["Sc", 0.0108, 0.4838, 0.823], ["O", 0.5193, 0.6312, 0.7532], ["Sc", 0.8246, 0.3029, 0.6672], ["Sc", 0.491, 0.222, 0.3909], ["O", 0.4073, 0.4086, 0.7176], ["O", 0.4636, 0.1064, 0.5544], ["O", 0.3376, 0.2919, 0.0872], ["O", 0.2545, 0.9068, 0.3713], ["O", 0.9581, 0.1706, 0.6554], ["Sc", 0.7425, 0.8493, 0.0673], ["O", 0.2398, 0.0239, 0.1068], ["Sc", 0.7107, 0.4054, 0.2529], ["Sc", 0.5829, 0.9686, 0.5184], ["Sc", 0.4855, 0.9552, 0.9871], ["O", 0.5312, 0.3034, 0.9093], ["O", 0.7046, 0.1821, 0.7627], ["Sc", 0.7528, 0.5623, 0.7482], ["O", 0.721, 0.643, 0.571], ["O", 0.6686, 0.4071, 0.6968], ["O", 0.8337, 0.3312, 0.502], ["O", 0.3755, 0.5347, 0.9598], ["La", 0.5231, 0.5101, 0.5528], ["La", 0.6596, 0.7239, 0.3623], ["Sc", 0.3256, 0.7496, 0.4421], ["O", 0.1088, 0.8649, 0.9775], ["O", 0.8611, 0.4768, 0.1466], ["Sc", 0.5114, 0.2474, 0.079], ["O", 0.8519, 0.9937, 0.0679], ["O", 0.4306, 0.6285, 0.3565], ["La", 0.0829, 0.6235, 0.567], ["O", 0.5333, 0.0775, 0.1085], ["O", 0.7315, 0.8852, 0.4691], ["O", 0.1113, 0.3916, 0.713], ["O", 0.2713, 0.7459, 0.604], ["O", 0.0353, 0.877, 0.2243], ["Sc", 0.2253, 0.1815, 0.1832], ["Sc", 0.4986, 0.4726, 0.8518], ["Sc", 0.2581, 0.3623, 0.6234], ["O", 0.4134, 0.8375, 0.1219], ["O", 0.6357, 0.9196, 0.6868], ["O", 0.4156, 0.8311, 0.873], ["O", 0.6744, 0.4827, 0.4044], ["La", 0.9939, 0.26, 0.4015], ["Sc", 0.7595, 0.5827, 0.0315], ["Sc", 0.9958, 0.995, 0.6215], ["Sc", 0.2378, 0.4409, 0.0602], ["O", 0.8536, 0.6562, 0.3638], ["O", 0.149, 0.9776, 0.6895], ["O", 0.5666, 0.2959, 0.2405], ["O", 0.8804, 0.576, 0.8888], ["O", 0.2511, 0.1953, 0.7156], ["O", 0.1438, 0.3544, 0.2077], ["O", 0.652, 0.9322, 0.9258], ["O", 0.8672, 0.7248, 0.0679], ["O", 0.6544, 0.8698, 0.2117], ["La", 0.4389, 0.9707, 0.2703], ["La", 0.2527, 0.0873, 0.5244], ["La", 0.4695, 0.6374, 0.1201], ["Sc", 0.0619, 0.23, 0.7793], ["O", 0.0545, 0.0432, 0.4553], ["O", 0.8333, 0.2648, 0.2659], ["O", 0.6714, 0.4879, 0.9093], ["O", 0.4262, 0.0763, 0.8782], ["O", 0.5958, 0.0772, 0.3674], ["O", 0.3439, 0.1551, 0.3189], ["La", 0.2097, 0.8067, 0.1486], ["La", 0.26, 0.4609, 0.3531], ["O", 0.1876, 0.283, 0.4802], ["La", 0.2302, 0.0181, 0.8693], ["Sc", 0.5919, 0.7781, 0.8263], ["Sc", 0.0718, 0.8777, 0.3919], ["Sc", 0.8326, 0.5125, 0.4835], ["O", 0.0973, 0.6448, 0.7827], ["O", 0.9754, 0.8203, 0.5522], ["O", 0.2615, 0.5242, 0.5378], ["O", 0.6287, 0.7158, 0.9954]]}, "run_times": ["r²SCAN and HSE06 on the channel's crystal in our DFT code (8 atoms): 26 s on 16 vCPUs (Intel Xeon).", "melt, quench and vibrations of the glass with PET-MAD, 6 runs (100 atoms): 1,692 to 2,012 s each on 4 vCPUs (AMD EPYC).", "r²SCAN relaxation of the glass in our DFT code, 6 runs (100 atoms): 200 to 399 s each on 16 vCPUs (AMD EPYC, Intel Xeon).", "levels of the glass in our DFT code, once with HSE06 and twice with dielectric-dependent PBE0, 6 runs (100 atoms): 235 to 506 s each on 16 vCPUs (AMD EPYC, Intel Xeon).", "melt and quench of the insulator on the channel with PET-MAD, 10 runs (214 atoms): 553 to 5,271 s each on 16 vCPUs (AMD EPYC, Intel Xeon).", "r²SCAN relaxation of the stack in our DFT code, 10 runs (214 atoms): 145 to 315 s each on 16 vCPUs (AMD EPYC, Intel Xeon)."]}